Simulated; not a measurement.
{"formula": "La2Ni4GeP3", "space_group": "P-4m2", "property": "electric field gradients and quadrupole couplings", "method": {"name": "r²SCAN", "program": "our DFT code", "known_error": "In our tests on 74 crystals, 83 quadrupole couplings of various elements lay typically 10% from the measured ones, and within 25% four times in five, though small ones can be far off."}, "notes": ["The gradients are for atoms at rest. Vzz is the tensor's principal value of largest size. A coupling is the size of eQVzz/h, for the isotope's tabulated quadrupole moment Q (Stone, IAEA, INDC(NDS)-0833, 2021). A site's number counts its element's sites in the structure's order."], "caution": "Some of these results are doubtful; see the notes after them.", "values": {"sites": {"La": {"Vzz_1e21_V_per_m2": -3.73, "asymmetry": 0.87, "Vzz_axis": "at right angles to c", "isotope": "139La", "quadrupole_coupling_size_MHz": 18.6, "highest_NQR_line_MHz": 3.66}, "Ni1": {"Vzz_1e21_V_per_m2": 0.65, "asymmetry": 0.0, "isotope": "61Ni", "quadrupole_coupling_size_MHz": 2.55, "highest_NQR_line_MHz": 1.28}, "Ni2": {"Vzz_1e21_V_per_m2": 0.19, "asymmetry": 0.0, "isotope": "61Ni", "quadrupole_coupling_size_MHz": 0.731, "highest_NQR_line_MHz": 0.365}, "Ni3": {"Vzz_1e21_V_per_m2": -1.54, "asymmetry": 0.91, "isotope": "61Ni", "quadrupole_coupling_size_MHz": 6.04, "highest_NQR_line_MHz": 3.41}, "Ge": {"Vzz_1e21_V_per_m2": -14.7, "asymmetry": 0.0, "isotope": "73Ge", "quadrupole_coupling_size_MHz": 69.8, "highest_NQR_line_MHz": 11.6}, "P1": {"Vzz_1e21_V_per_m2": -5.37, "asymmetry": 0.0}, "P2": {"Vzz_1e21_V_per_m2": 1.38, "asymmetry": 0.23}}}, "structure": {"cell": {"a": 4.081, "c": 9.439}, "sites": [["La", "2g", 0, 0.5, 0.2452], ["Ni", "1a", 0, 0, 0], ["Ni", "1b", 0.5, 0.5, 0], ["Ni", "2g", 0, 0.5, 0.6237], ["Ge", "1c", 0.5, 0.5, 0.5], ["P", "1d", 0, 0, 0.5], ["P", "2g", 0, 0.5, 0.8745]], "relaxed_in": "r²SCAN", "starting_structure": "a calculated one from the Alexandria database"}, "ground_state": {"method": "r²SCAN", "program": "our DFT code", "energy_above_hull_meV_per_atom": 31, "magnetic_order": "none"}, "notes_on_the_results": {"notes": ["The gradient at Ni1, Ni2 and Ni3 is less sure than the known error says. In our repeats of gradients over 0.3 × 10²¹ V/m² that passed our other checks, our DFT code's and VASP's sizes differed by over a quarter at 17 of 48 sites of Ni and 12 of 44 of Ir, against 4% of all others.", "At Ni1, Ni2, Ni3, Ge, P1 and P2, a coarser mesh of k-points may change the gradient by up to a quarter, or by 0.04 × 10²¹ V/m² where it is small.", "Where the asymmetry is near 1, Vzz's sign and axis say little."]}, "run_times": {"this_property": ["Our DFT code, r²SCAN single point with electric field gradients (10 atoms, 2,352 k-points): 25 s on 16 vCPUs (AMD EPYC).", "Our DFT code, r²SCAN single point with electric field gradients (10 atoms, 1,210 k-points): 69 s on 4 vCPUs (AMD EPYC).", "Together these used 11 vCPU-minutes."]}}